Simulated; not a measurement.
{"material": "amorphous Zr₆₉Mg₃₁ oxynitride with 23% N", "family": "amorphous high-κ oxides", "design": {"base": "Zr", "second": "Mg", "second_percent": 31, "third": null, "third_percent": 0, "fourth": null, "fourth_percent": 0, "nitrogen": 23}, "nominal_atomic_percent": {"Mg": 12.32, "N": 13.86, "O": 46.39, "Zr": 27.43}, "method": "One cell of this glass, which learned potentials quenched from the melt and DFT then relaxed. One cell's values scatter about the glass's. Springs kept the hot anions from pairing. So fast a quench leaves more disorder than a real glass has, and the composition may really crystallise or unmix. VASP then calculated the cells in r²SCAN+rVV10 at one k-point, without spin. A cell counts as relaxed if no force is over 0.15 eV/Å. A learned potential proposes how the ions follow a strain or a field, and directions in which it slides are pinned. That can leave one cell's modulus a fifth too high. The moduli are Voigt's averages, an upper bound. Neighbours are counted within 1.32 times the cation's usual distance to its three nearest anions, and their means are over the cations. The mean bond length averages each kind of bond's median. The formation energy is from the elements' crystals and molecules, whose runs had their own cutoff and k-meshes, with no correction. The electrons' responses are plain r²SCAN's. The spectrum is of independent electrons on a finer mesh, with the empty bands raised by HSE06's shift. Tauc's line is fitted where α is 30,000 to 200,000 per cm, and no gap is given where it ends well below the cells' lowest transitions. The index is at 633 nm, from ε∞ in a finite field, with that spectrum's dispersion.", "check_against_measurements": {"summary": "Against measurements on dense films and bulk glasses of oxides and oxynitrides, this method's mean error, and its root-mean-square error in a change, were: density 1% low and 5% (45 cases); Young's modulus 18% low and 21% (29 cases); index 1% high and 3% (34 cases); dielectric constant κ 3% low and 37% (76 cases); Tauc gap 13% low and 23% (31 cases, and 1 with no value). Over amorphous materials of all sorts, they were 1% high and 2% for 50 bond lengths, and 1% high and 13% for 53 coordination numbers. No formation energy or thermal conductivity was compared.", "properties": {"density": {"bar": "met", "least_change_taken_as_resolved": "12%"}, "Young's modulus": {"bar": "missed, with an error in a change of 21% (23% among films), against a bar of 11% and 64% for predicting no change", "least_change_taken_as_resolved": "26%"}, "refractive index": {"bar": "missed, with an error in a change of 4.1% among films, against a bar of 3.5% and 19% for predicting no change", "least_change_taken_as_resolved": "7%"}, "dielectric constant κ": {"bar": "missed, with an error in a change of 37% (45% among films), against a bar of 15% and 90% for predicting no change", "least_change_taken_as_resolved": "57%"}, "Tauc gap": {"bar": "missed, with an error in a change of 23%, against a bar of 9% and 39% for predicting no change", "least_change_taken_as_resolved": "26%"}, "mean bond length": {"bar": "missed, with an error in a change of 2.7% among films, against a bar of 2% and 22% for predicting no change", "least_change_taken_as_resolved": "4%"}, "mean coordination number": {"bar": "missed, with an error in a change of 13% (15% among films), against a bar of 10% and 69% for predicting no change", "least_change_taken_as_resolved": "17%"}}}, "known_limit": "In the comparison with measurements, five of nine films with much La or Zr had a calculated κ of 1.6 to 1.8 times the measured one, though two of LaLuO₃ had a third too little. So a rise in κ that comes from adding either may not be real.", "atoms_in_the_cell": {"Mg": 13, "N": 14, "O": 46, "Zr": 27}, "density_g_per_cm3": 5.077, "youngs_modulus_gpa": 160.174, "mean_coordination": 5.825, "mean_bond_length_angstrom": 2.118, "formation_energy_ev_per_atom": -3.001, "bulk_modulus_gpa": 143.668, "shear_modulus_gpa": 60.94, "failures": [], "structure_from_the_learned_potential": {"cubic_cell_side_angstrom": 10.68, "positions_angstrom": {"Mg": [[4.172, 9.162, 9.713], [2.062, 7.195, 9.354], [8.387, 3.883, 8.652], [1.901, 4.764, 4.385], [3.791, 6.943, 3.869], [5.666, 0.831, 4.768], [0.994, 9.803, 3.802], [4.386, 6.398, 1.019], [9.244, 9.209, 1.782], [6.265, 0.34, 2.091], [8.912, 6.51, 10.65], [7.566, 2.523, 3.6], [6.806, 6.889, 2.621]], "N": [[3.113, 0.507, 9.318], [3.832, 2.943, 7.193], [1.304, 1.091, 6.864], [0.433, 5.901, 3.489], [2.458, 0.233, 1.703], [2.78, 2.918, 3.725], [4.524, 5.232, 5.096], [0.742, 9.884, 8.897], [5.258, 2.341, 1.807], [2.747, 8.243, 0.392], [9.103, 8.2, 6.225], [8.107, 7.618, 9.115], [3.946, 0.241, 6.297], [8.107, 5.975, 3.922]], "O": [[6.43, 2.241, 7.46], [7.315, 4.946, 7.158], [1.837, 6.275, 5.774], [10.059, 4.839, 9.123], [5.525, 7.713, 10.139], [9.85, 8.963, 3.669], [7.732, 2.304, 9.896], [5.969, 7.286, 7.135], [4.897, 2.581, 9.761], [1.537, 3.498, 8.783], [2.531, 5.691, 8.159], [4.884, 5.186, 7.893], [5.862, 2.814, 4.602], [6.8, 10.638, 6.189], [10.457, 0.178, 1.41], [7.828, 7.894, 1.19], [10.592, 3.028, 1.783], [10.112, 5.488, 1.102], [5.744, 10.01, 8.536], [6.79, 8.364, 4.898], [0.428, 7.153, 8.216], [2.324, 2.796, 0.535], [7.506, 0.577, 3.659], [5.885, 5.064, 2.007], [0.004, 8.146, 0.842], [2.151, 8.249, 3.117], [3.127, 5.575, 2.575], [4.844, 5.081, 10.334], [8.01, 3.112, 1.778], [9.28, 2.58, 7.423], [1.879, 5.591, 0.048], [9.28, 0.364, 6.161], [7.521, 5.053, 10.097], [3.381, 8.295, 8.03], [7.839, 10.573, 0.942], [1.106, 3.606, 5.919], [0.752, 1.046, 4.196], [5.057, 10.207, 0.646], [3.969, 8.128, 5.439], [4.986, 7.637, 2.47], [8.511, 10.246, 8.985], [10.409, 2.099, 10.034], [9.267, 3.147, 4.331], [9.858, 5.725, 6.163], [1.115, 9.018, 5.649], [4.879, 10.41, 3.415]], "Zr": [[7.122, 9.115, 10.218], [1.452, 1.883, 2.469], [10.322, 2.119, 5.713], [2.742, 2.02, 5.717], [6.313, 3.606, 0.482], [1.242, 1.374, 8.836], [5.63, 3.916, 6.388], [7.804, 6.575, 5.852], [8.333, 9.713, 4.887], [3.81, 9.288, 2.189], [9.684, 8.585, 8.165], [6.329, 6.272, 8.993], [9.483, 4.783, 3.011], [0.529, 4.029, 10.666], [5.444, 9.098, 6.441], [4.711, 1.16, 8.091], [8.003, 0.998, 7.694], [1.316, 6.738, 1.73], [4.565, 3.935, 3.205], [9.017, 1.609, 0.715], [0.601, 5.137, 7.493], [2.187, 9.76, 7.108], [1.229, 9.708, 0.275], [0.092, 7.27, 5.07], [3.741, 6.485, 6.65], [3.528, 4.092, 9.063], [3.862, 1.392, 0.546]]}}, "structure_relaxed_by_dft": {"cubic_cell_side_angstrom": 10.667, "positions_angstrom": {"Mg": [[4.164, 9.151, 9.703], [2.056, 7.184, 9.33], [8.386, 3.899, 8.632], [1.9, 4.752, 4.392], [3.754, 6.95, 3.871], [5.677, 0.841, 4.783], [0.975, 9.791, 3.78], [4.402, 6.406, 1.021], [9.239, 9.188, 1.772], [6.256, 0.353, 2.103], [8.908, 6.503, 10.628], [7.557, 2.531, 3.585], [6.802, 6.892, 2.625]], "N": [[3.107, 0.483, 9.331], [3.817, 2.928, 7.201], [1.307, 1.075, 6.84], [0.44, 5.886, 3.477], [2.462, 0.236, 1.707], [2.774, 2.925, 3.712], [4.516, 5.235, 5.084], [0.749, 9.86, 8.869], [5.263, 2.341, 1.813], [2.746, 8.225, 0.389], [9.071, 8.186, 6.215], [8.086, 7.605, 9.091], [3.945, 0.237, 6.285], [8.107, 5.981, 3.925]], "O": [[6.421, 2.234, 7.428], [7.295, 4.938, 7.174], [1.83, 6.264, 5.761], [10.048, 4.844, 9.112], [5.51, 7.7, 10.135], [9.826, 8.947, 3.661], [7.734, 2.283, 9.851], [5.938, 7.268, 7.128], [4.911, 2.575, 9.753], [1.523, 3.485, 8.762], [2.52, 5.676, 8.145], [4.871, 5.167, 7.895], [5.858, 2.829, 4.599], [6.801, 10.623, 6.204], [10.451, 0.173, 1.423], [7.827, 7.875, 1.181], [10.574, 3.029, 1.765], [10.115, 5.49, 1.095], [5.735, 9.993, 8.536], [6.77, 8.357, 4.884], [0.426, 7.153, 8.183], [2.339, 2.804, 0.509], [7.49, 0.592, 3.667], [5.892, 5.066, 2.007], [0.014, 8.137, 0.829], [2.147, 8.248, 3.112], [3.125, 5.583, 2.556], [4.842, 5.078, 10.334], [8.004, 3.097, 1.756], [9.279, 2.594, 7.413], [1.897, 5.568, 0.03], [9.269, 0.366, 6.176], [7.521, 5.041, 10.09], [3.37, 8.276, 8.034], [7.822, 10.554, 0.956], [1.1, 3.601, 5.906], [0.767, 1.045, 4.186], [5.056, 10.195, 0.653], [3.936, 8.132, 5.443], [4.98, 7.633, 2.481], [8.512, 10.235, 9.011], [10.406, 2.077, 10.015], [9.258, 3.138, 4.311], [9.825, 5.724, 6.163], [1.1, 9.006, 5.622], [4.871, 10.415, 3.429]], "Zr": [[7.1, 9.11, 10.217], [1.443, 1.886, 2.46], [10.304, 2.105, 5.699], [2.747, 2.002, 5.704], [6.316, 3.596, 0.474], [1.242, 1.362, 8.811], [5.616, 3.904, 6.398], [7.779, 6.562, 5.854], [8.319, 9.709, 4.892], [3.812, 9.283, 2.21], [9.666, 8.58, 8.148], [6.32, 6.26, 8.989], [9.471, 4.784, 3.0], [0.523, 4.018, 10.641], [5.437, 9.085, 6.423], [4.697, 1.158, 8.089], [8.003, 1.017, 7.729], [1.325, 6.716, 1.71], [4.566, 3.951, 3.199], [9.012, 1.591, 0.707], [0.602, 5.119, 7.464], [2.175, 9.726, 7.083], [1.248, 9.693, 0.264], [0.074, 7.259, 5.048], [3.734, 6.476, 6.656], [3.507, 4.098, 9.093], [3.868, 1.39, 0.552]]}}, "run_times": ["melt and quench on the learned potential PET-MAD-S 1.6 (with VASP's single points, to correct its pressure), 6 runs (100 to 103 atoms): 3,252 to 9,842 s each on 4 vCPUs (AMD EPYC, Intel Xeon).", "r²SCAN+rVV10 relaxation in VASP, 6 runs (100 to 103 atoms): 458 to 1,100 s each on 16 vCPUs (AMD EPYC, Intel Xeon).", "r²SCAN response to a field in VASP, 4 runs (100 to 103 atoms): 1,815 to 2,516 s each on 16 vCPUs (AMD EPYC).", "r²SCAN+rVV10 force constants in VASP, 4 runs (100 to 103 atoms): 573 to 975 s each on 16 vCPUs (AMD EPYC, Intel Xeon).", "r²SCAN+rVV10 elastic constants in VASP, 6 runs (100 to 103 atoms): 645 to 1,206 s each on 16 vCPUs (AMD EPYC).", "HSE06 levels in VASP, 4 runs (100 to 103 atoms): 230 to 279 s each on 16 vCPUs (AMD EPYC, Intel Xeon).", "r²SCAN optical spectrum in VASP, 4 runs (100 to 103 atoms): 525 to 1,053 s each on 16 vCPUs (AMD EPYC, Intel Xeon)."]}